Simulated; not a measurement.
{"formula": "ZnRhF6", "space_group": "R-3", "property": "magnetic ordering temperature, exchange couplings and magnons", "method": {"name": "r²SCAN fit to collinear orders' energies, with a classical Monte Carlo", "program": "The DFT code and UppASD 6.0.2", "known_error": "On insulators in our tests, it came within a quarter of the measured ordering temperature for 8 of 17, and was mostly too high."}, "notes": ["These values belong to the calculated collinear order, which may well not be the real one, and another order would have others.", "The couplings are from the energies of collinear orders, with the relaxed crystal held. 18 runs were made, in cells of up to 32 atoms. The k-meshes have 48 to 108 points.", "The model leaves out anisotropy, which can hold a collinear order against a small gain.", "The Curie–Weiss temperature is much rougher than an ordering temperature, and can have the wrong sign where couplings compete.", "A coupling's neighbours are the number of such pairs that an atom of its first site has, on average.", "With the same couplings, quantum spins S would have mean-field and Curie–Weiss temperatures (S + 1)/S times as large as these classical ones.", "The remaining notes are on the crystal's structure and ground state.", "r²SCAN can choose the wrong magnetic order, or give one to a crystal that really has none."], "caution": "Some of these results are doubtful; see the notes after them.", "values": {"curie_temperature_K": null, "mean_field_temperature_K": null, "curie_weiss_temperature_K": 0.37, "model_keeps_the_order": false, "magnon_bandwidth_meV": null, "mean_spins_with_what_they_induce_μB": {"Rh": 1.0}, "chief_couplings": [{"pair": "Rh–Rh", "distance_Å": 4.98, "neighbours": 6, "J_meV": -0.04}, {"pair": "Rh–Rh", "distance_Å": 5.39, "neighbours": 6, "J_meV": 0.09}, {"pair": "Rh–Rh", "distance_Å": 7.33, "neighbours": 6, "J_meV": -0.04}, {"pair": "Rh–Rh", "distance_Å": 8.62, "neighbours": 6, "J_meV": 0.01}, {"pair": "Rh–Rh", "distance_Å": 8.86, "neighbours": 6, "J_meV": 0.0}]}, "structure": {"cell": {"a": 4.979, "c": 13.661}, "sites": [["Zn", "3a", 0, 0, 0], ["Rh", "3b", 0, 0, 0.5], ["F", "18f", 0.0118, 0.3629, 0.2486]], "relaxed_in": "r²SCAN", "starting_structure": "a calculated one from the Materials Project"}, "ground_state": {"method": "r²SCAN", "program": "dft", "energy_above_hull_meV_per_atom": 0, "magnetic_order": "ferromagnetic", "kind_of_order_is_decided_in_this_method": false}, "notes_on_the_results": {"notes": ["They are fitted to E = −Σ J e·e over pairs of unit vectors, so a positive J favours parallel spins. There are 6 couplings, out to 8.9 Å, which take in those of longer bonds. Of the couplings, 1 is too small to tell from none, and taken as none. The fit misses the energies by 0.01 meV per spin, where those energies span 0.53 meV per spin. One of the orders lies 0.20 meV per spin below the calculated order.", "All of one atom's couplings add up to: Rh +0.10 meV.", "Cooled in UppASD, the model ends in another collinear order, 0.20 meV per spin below this order. That gain is 80.4% of the cooled state's energy. In that state the Rh–Rh pairs at 4.98 Å that are parallel in this order have a mean cosine of −0.33, and the Rh–Rh pairs at 7.33 Å that are parallel in this order have a mean cosine of −1.00.", "In a classical Monte Carlo (UppASD) the cooled state orders at 1.2 K, against 1.9 K in mean field. Since that state isn't the collinear order that was calculated, neither of its temperatures is given as a value.", "The remaining notes are on the crystal's structure and ground state.", "The magnetic order is undecided, since the lowest states are too close to rank with confidence.", "The gap depends on the order: in r²SCAN and on the same k-points, another state, with opposed spins and no net moment, has a gap that is 0.06 eV wider.", "Without a U, the gap in r²SCAN of a compound with moments on an open d shell can be several times too narrow.", "The ground state leaves out spin–orbit coupling, which is strong on Rh, and can change or remove the moments, and with them the order and any gap."]}, "run_times": {"this_property": ["r²SCAN single point, 2 runs (16 atoms, 108 k-points, spin-polarised): 22 to 43 s each on 4 vCPUs (Intel Xeon).", "r²SCAN single point, 16 runs (spin-polarised): from 15 s (16 atoms, 108 k-points) to 86 s (32 atoms, 60 k-points) on 16 vCPUs, summing to 11 min.", "UppASD, classical Heisenberg Monte Carlo temperature scan with the model's ground state (1 spin and 15 couplings per cell, supercells of some thousands of spins): 25 s on 16 vCPUs (AMD EPYC).", "Together these used 3.1 vCPU-hours."]}}